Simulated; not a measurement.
{"formula": "Ba2CuSi2O7", "space_group": "P-42_1m", "property": "orbital make-up of the electronic states", "method": {"name": "r²SCAN, with Löwdin's projections of the states", "program": "our DFT code", "known_error": "In our tests on 61 crystals, our DFT code and VASP agreed within 0.05 eV on a centre and 1 point on a share nine times in ten, but another choice of orbitals often changes a share by 10 to 60% of itself, and typically moves a centre by 0.1 eV, or by 0.3 for an early metal's d and 0.7 for a metal's p."}, "notes": ["Our DFT code projects the states on free atoms' orbitals, made orthogonal by Löwdin's method, and our own script averages over energy, so counts and shares are approximate.", "A shell's centre is the mean energy of the middle 80% of its filled states, over all its element's atoms, and its marks are the means around their 10% and 90% points. Its count includes its share of the bonds, so a formally empty shell has one too.", "What a shell has below the lowest energy that is counted, as in the 2s bands of N, O and F, is left out, so its count can be short.", "Energies are from the valence-band top, and states are counted down to −12 eV, or −17 for Ba 5p. A shell may have gaps between its marks, so its centre is a mean and needn't be a level. Weight in a distant band can pull a mark far out, and the centre too.", "The shares of the highest filled and the lowest empty state are means over any states that are degenerate with them. Those within 0.3 eV can differ, since a flatter band nearby can outweigh that state.", "The rest of the states lies in shells that aren't named, such as most elements' outer s, or in no orbital, as between the atoms. Most metals' empty p shells aren't projected on, so their neighbours' counts and shares take in part of that weight.", "The empty d shell of Ba is projected on for the shares, and not for the counts.", "The d shell of Ba is wide enough to take in part of the neighbours' states, so its weight in the filled states can be too high.", "These states are calculated without spin–orbit coupling, which would split Ba 5p.", "The remaining notes are on the crystal's structure and ground state.", "r²SCAN can choose the wrong magnetic order, or give one to a crystal that really has none."], "caution": "The crystal's structure or ground state is in some doubt; see the notes after the results.", "structure": {"cell": {"a": 8.33, "c": 5.282}, "sites": [["Ba", "4e", 0.1671, 0.6671, 0.4916], ["Cu", "2a", 0, 0, 0], ["Si", "4e", 0.3658, 0.8658, 0.0235], ["O", "2c", 0, 0.5, 0.8718], ["O", "4e", 0.3662, 0.8662, 0.7202], ["O", "8f", 0.0789, 0.1974, 0.8459]], "relaxed_in": "r²SCAN", "starting_structure": "a measured one from the Crystallography Open Database"}, "values": {"filled_shells": {"Ba 5p": {"electrons_per_atom": 5.9, "centre_eV": -10.84, "lower_mark_eV": -11.0, "upper_mark_eV": -9.7}, "Cu 3d": {"electrons_per_atom": 9.2, "centre_eV": -1.58, "lower_mark_eV": -4.2, "upper_mark_eV": -0.2}, "Si 3p": {"electrons_per_atom": 0.9, "centre_eV": -4.44, "lower_mark_eV": -7.2, "upper_mark_eV": -2.0}, "O 2p": {"electrons_per_atom": 5.3, "centre_eV": -2.9, "lower_mark_eV": -5.9, "upper_mark_eV": -0.9}}, "shares_within_0.3_eV_of_the_valence_band_top_percent": {"Cu 3d": 59, "O 2p": 37, "the rest": 3}, "shares_within_0.3_eV_of_the_conduction_band_bottom_percent": {"Cu 3d": 65, "O 2p": 29, "Ba 5d": 2, "Si 3p": 1, "the rest": 4}, "shares_of_the_highest_filled_state_percent": {"O 2p": 49, "Cu 3d": 48, "the rest": 3}, "shares_of_the_lowest_empty_state_percent": {"Cu 3d": 64, "O 2p": 28, "Ba 5d": 2, "Si 3p": 1, "the rest": 4}}, "ground_state": {"method": "r²SCAN", "program": "our DFT code", "energy_above_hull_meV_per_atom": 25, "magnetic_order": "antiferromagnetic"}, "notes_on_the_results": {"notes": ["The highest energy at which Ba 5p holds most of the states is −10.55 eV, and the next band begins 2.35 eV above that.", "The remaining notes are on the crystal's structure and ground state.", "Without a U, the gap in r²SCAN of a compound with moments on an open d shell can be several times too narrow."]}, "run_times": {"this_property": ["Our DFT code, r²SCAN single point with density of states, 2 runs (24 atoms, 45 k-points, 539-point k-mesh for the density of states, spin-polarised): 75 to 87 s each on 16 vCPUs (AMD EPYC).", "Of these, the runs added for the analysis of the shells (methods run: r²SCAN) used 20 vCPU-minutes.", "Of these, the runs added for the analysis of the band edges (methods run: r²SCAN) used 23 vCPU-minutes.", "A calculation may also rest on runs that weren't added for it."]}}